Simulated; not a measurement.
{"material": "amorphous SiO₂/largely crystalline HfO₂ with an oxide layer of 50% B and 50% Pa, at 3.6×10¹⁴ cations/cm²", "family": "thinner and thicker dipole layers between amorphous silica and largely crystalline hafnia", "design": {"dopant": "Pa", "codopant": "B", "share": 50, "cations": 4}, "added_cations_1e14_per_cm2": {"B": 1.81, "Pa": 1.81}, "method": "Learned potentials made this structure. NEP89 quenched the two films, and PET-MAD relaxed them, and then, with every mass set to 25 u, melted the middle of the stack at 5000 K, held it at 3200 K for 4.5 ps, cooled it to 1400 K in 9 ps and then to 100 K, and relaxed it. r²SCAN at 500 eV (PAW, Γ point, dipole correction) then relaxed it for up to 12 steps, towards 0.12 eV/Å. Atoms tagged 0 stayed where the potentials put them, and those tagged 2 moved as one body. The undoped stacks' and crystalline oxides' values were calculated beforehand in the DFT code, with the same PAW files. A threshold shift is the vacuum step of a blank, which is the same stack with a layer of HfO₂, less this stack's. The blank's layer has as many cations as this one. What HSE06 adds to the blank is taken from a blank with eight. No cell was tested for whether bonds still join the silica to the hafnia.", "check_against_measurements": "At this dose the method failed its check. With La, Al and Y, mean shifts from the blank were 0.165 V off, where predicting no shift gives 0.166, though the three came out in the measured order. From the stack with no layer, which wasn't the check's zero, they were 0.05 V off. The measured values were interpolated or scaled from other doses, and the other elements and quantities are unchecked at this one. No measured shift was compared for B. No measured shift was compared for Pa.", "limits": "There is no silicon channel, gate metal or fixed charge, and the layer was put at the interface by hand. The potentials have no explicit long-range electrostatics. PET-MAD's energies favour large dipoles more than r²SCAN's do, so it probably exaggerates differences between layers. The slab's free faces can set its gap. The melt's height is fixed by an assumed volume for each oxide, which the added thickness mostly repeats.", "note": "This is one small glass. Its step scatters from glass to glass by 0.6 to 1.2 V, depending on the layer, so only the mean of many is a prediction. A state's shares are as the DFT code divides it among the atoms, and another division would give other shares.", "zero_of_the_shifts": "The blank only adds HfO₂ to HfO₂, which should shift nothing, yet its vacuum step lies 0.21 ± 0.05 V from that of the stack with no layer, for an unknown cause. So the zero of these shifts is unsure by about that much, and those from the blank were mostly more negative than the measured ones.", "threshold_shift_of_all_cells_V": {"mean": -0.231, "standard_error": 0.065, "cells": 126, "mean_from_the_stack_with_no_layer": -0.014}, "r2SCAN": {"vacuum_step_hafnia_less_silica_eV": -0.188, "slab_gap_eV": 1.95, "highest_filled_state_shares": {"O": 0.96, "Si": 0.0, "Hf": 0.04, "Pa": 0.0, "B": 0.0}, "lowest_empty_state_shares": {"O": 0.1, "Si": 0.0, "Hf": 0.0, "Pa": 0.89, "B": 0.0}, "threshold_shift_V": -1.275, "largest_force_left_eV_per_angstrom": 0.098, "dopants": {"B": {"effective_coordination_number": 2.95, "oxygen_bond_angstrom": 1.364, "share_of_its_oxygens_on_Si": 0.17, "share_of_its_oxygens_on_Hf": 0.83}, "Pa": {"effective_coordination_number": 4.89, "oxygen_bond_angstrom": 2.15, "share_of_its_oxygens_on_Si": 0.2, "share_of_its_oxygens_on_Hf": 0.8}}, "Si_O_Si_bridges": 44, "oxygens_on_one_Si": 8, "O_O_bonds": 0}, "structure_from_the_learned_potentials": {"cell_angstrom": [10.5, 10.5, 28.0], "elements": "O Si O Si O O Si Si O Si O Si O O O O Si O O O O Si Si O O O Si O O O O O Si O O O O Si O O O O Si O O Si Si Si O O O Si O O Si O O O O O O Si Si O O O O O Si Si Si Si O O O O O Hf O Hf O Hf O O O O Hf O O O Hf O O O Hf Hf O O O O O Hf O O O Hf O O O O O Hf Hf Hf Hf Hf Hf O O Hf O O O O Hf Hf O Hf O O Hf O Hf O O O O Hf Hf Hf O O O O Pa O Pa O O B O O O O B O", "tags": "110001111000001110101000011001101010100010010100000011001001111111111100121211121111221212211211111221221222122112122122212212122222111122121211111111111111", "positions_angstrom": [[4.8, 1.585, 10.738], [7.412, 3.742, 11.042], [5.775, 4.204, 5.676], [0.482, 7.724, 6.32], [7.397, 4.171, 7.686], [3.207, 3.774, 10.036], [5.438, 0.065, 10.831], [0.824, 10.012, 12.233], [8.926, 4.091, 11.557], [7.151, 4.893, 6.24], [1.87, 5.605, 8.555], [2.647, 4.184, 8.566], [4.549, 8.046, 6.578], [10.038, 4.964, 7.551], [7.214, 2.697, 9.809], [6.817, 5.124, 10.472], [6.312, 6.572, 10.004], [0.224, 9.252, 5.775], [7.533, 7.674, 9.884], [6.677, 8.81, 7.69], [6.761, 3.078, 12.39], [1.114, 0.074, 6.228], [10.056, 5.0, 5.92], [2.691, 8.866, 8.481], [0.391, 0.531, 7.596], [0.969, 4.764, 12.316], [2.455, 4.329, 12.838], [0.072, 7.45, 7.895], [1.223, 1.496, 5.447], [10.277, 5.814, 10.101], [2.965, 2.823, 12.338], [8.544, 4.627, 5.416], [2.801, 8.858, 10.11], [0.797, 4.043, 5.44], [2.384, 4.044, 14.443], [3.434, 2.932, 5.731], [6.698, 10.238, 9.849], [5.918, 7.465, 7.209], [4.088, 4.281, 7.83], [10.306, 6.548, 5.438], [0.499, 1.92, 15.148], [8.363, 1.619, 7.781], [0.286, 5.98, 8.576], [0.523, 3.295, 10.311], [2.669, 10.062, 6.281], [6.826, 3.581, 13.961], [9.507, 0.617, 8.404], [7.537, 9.067, 9.036], [5.611, 6.534, 8.501], [2.092, 7.518, 6.268], [8.942, 9.605, 8.508], [4.738, 3.371, 6.634], [0.663, 1.162, 12.132], [9.939, 1.044, 9.89], [7.131, 2.637, 8.171], [1.788, 3.089, 7.693], [6.694, 5.193, 13.865], [5.706, 2.26, 7.404], [6.842, 6.506, 6.272], [3.952, 7.935, 13.297], [4.183, 9.613, 10.487], [0.704, 1.718, 10.589], [3.937, 6.968, 11.994], [5.366, 7.024, 11.232], [3.543, 5.453, 12.464], [1.494, 9.497, 10.849], [8.421, 10.344, 14.013], [2.244, 1.412, 10.146], [3.391, 2.363, 10.803], [10.402, 4.55, 11.116], [1.808, 2.898, 6.056], [3.081, 8.616, 6.916], [0.972, 7.844, 17.545], [1.958, 9.06, 22.58], [8.886, 5.213, 18.726], [5.458, 9.058, 22.576], [0.368, 4.937, 16.989], [1.959, 5.462, 15.823], [9.339, 5.457, 15.033], [3.709, 2.661, 22.143], [1.791, 10.378, 18.815], [2.748, 8.306, 14.867], [7.104, 0.631, 16.245], [6.601, 8.258, 15.271], [3.711, 4.13, 20.752], [7.21, 4.129, 20.761], [3.61, 10.243, 17.903], [1.967, 6.618, 22.525], [9.997, 10.182, 16.446], [0.208, 4.133, 20.764], [7.208, 2.656, 22.147], [3.741, 8.394, 18.374], [5.475, 0.273, 18.772], [8.958, 6.616, 22.532], [3.76, 6.47, 18.34], [10.482, 9.516, 18.19], [7.39, 5.752, 16.647], [2.881, 7.395, 10.819], [8.898, 2.367, 17.252], [1.962, 3.809, 22.572], [7.212, 1.404, 20.561], [7.358, 6.726, 18.478], [3.717, 6.659, 20.566], [0.201, 1.407, 20.566], [5.54, 5.723, 18.894], [5.461, 5.248, 21.049], [0.206, 9.379, 20.767], [7.211, 6.657, 20.57], [5.55, 2.956, 14.789], [3.707, 9.379, 20.76], [8.956, 3.808, 22.58], [9.118, 1.2, 15.624], [4.845, 3.214, 16.67], [3.71, 7.91, 22.153], [0.17, 6.373, 18.502], [0.208, 7.912, 22.16], [8.958, 5.249, 21.056], [6.33, 8.179, 17.633], [5.46, 1.365, 22.512], [7.209, 7.909, 22.157], [3.707, 1.404, 20.561], [8.844, 0.076, 18.933], [7.211, 9.376, 20.762], [5.46, 6.615, 22.526], [7.793, 6.557, 14.703], [0.207, 2.661, 22.15], [6.009, 10.317, 12.338], [5.459, 10.492, 21.043], [0.21, 6.66, 20.575], [8.956, 9.06, 22.584], [1.957, 10.496, 21.049], [5.456, 3.807, 22.573], [8.909, 4.338, 16.655], [2.419, 9.988, 16.068], [3.562, 4.65, 16.989], [9.123, 7.829, 18.539], [1.957, 1.369, 22.517], [8.957, 10.496, 21.05], [7.218, 1.236, 18.385], [1.962, 5.249, 21.05], [1.688, 9.801, 13.584], [8.955, 1.366, 22.523], [3.348, 6.943, 16.252], [6.305, 2.956, 17.901], [2.349, 1.254, 14.792], [8.128, 3.047, 14.813], [6.153, 10.453, 14.42], [1.456, 6.896, 14.563], [3.622, 1.68, 16.693], [8.905, 9.215, 13.287], [4.129, 0.557, 14.064], [9.864, 9.379, 12.333], [8.412, 7.991, 13.476], [4.89, 9.465, 16.168], [5.927, 8.581, 16.434], [2.021, 5.65, 18.971]]}, "structure_after_r2SCAN": {"cell_angstrom": [10.5, 10.5, 28.0], "elements": "O Si O Si O O Si Si O Si O Si O O O O Si O O O O Si Si O O O Si O O O O O Si O O O O Si O O O O Si O O Si Si Si O O O Si O O Si O O O O O O Si Si O O O O O Si Si Si Si O O O O O Hf O Hf O Hf O O O O Hf O O O Hf O O O Hf Hf O O O O O Hf O O O Hf O O O O O Hf Hf Hf Hf Hf Hf O O Hf O O O O Hf Hf O Hf O O Hf O Hf O O O O Hf Hf Hf O O O O Pa O Pa O O B O O O O B O", "tags": "110001111000001110101000011001101010100010010100000011001001111111111100121211121111221212211211111221221222122112122122212212122222111122121211111111111111", "positions_angstrom": [[4.776, 1.611, 10.674], [7.374, 3.761, 11.006], [5.775, 4.204, 5.676], [0.482, 7.724, 6.32], [7.397, 4.171, 7.686], [3.208, 3.806, 10.035], [5.387, 0.082, 10.747], [0.687, 10.033, 12.12], [8.892, 4.064, 11.532], [7.151, 4.893, 6.24], [1.87, 5.605, 8.555], [2.647, 4.184, 8.566], [4.549, 8.046, 6.578], [10.038, 4.964, 7.551], [7.199, 2.694, 9.795], [6.823, 5.151, 10.429], [6.29, 6.594, 10.007], [0.224, 9.252, 5.775], [7.512, 7.695, 9.901], [6.677, 8.81, 7.69], [6.627, 3.132, 12.306], [1.114, 0.074, 6.228], [10.056, 5.0, 5.92], [2.691, 8.866, 8.481], [0.391, 0.531, 7.596], [0.924, 4.781, 12.274], [2.404, 4.364, 12.809], [0.072, 7.45, 7.895], [1.223, 1.496, 5.447], [10.231, 5.836, 10.084], [2.915, 2.856, 12.303], [8.544, 4.627, 5.416], [2.743, 8.873, 10.099], [0.797, 4.043, 5.44], [2.268, 4.053, 14.402], [3.434, 2.932, 5.731], [6.66, 10.259, 9.784], [5.918, 7.465, 7.209], [4.088, 4.281, 7.83], [10.306, 6.548, 5.438], [0.274, 1.981, 14.911], [8.363, 1.619, 7.781], [0.286, 5.98, 8.576], [0.5, 3.339, 10.251], [2.669, 10.062, 6.281], [6.602, 3.743, 13.832], [9.507, 0.617, 8.404], [7.537, 9.067, 9.036], [5.611, 6.534, 8.501], [2.092, 7.518, 6.268], [8.942, 9.605, 8.508], [4.738, 3.371, 6.634], [0.653, 1.202, 12.083], [9.928, 1.066, 9.879], [7.131, 2.637, 8.171], [1.788, 3.089, 7.693], [6.5, 5.346, 13.626], [5.706, 2.26, 7.404], [6.842, 6.506, 6.272], [3.887, 7.988, 13.263], [4.114, 9.647, 10.454], [0.693, 1.77, 10.545], [3.889, 6.995, 11.983], [5.317, 7.038, 11.213], [3.5, 5.48, 12.454], [1.395, 9.516, 10.756], [8.219, 10.558, 13.806], [2.227, 1.452, 10.102], [3.372, 2.388, 10.782], [10.353, 4.566, 11.089], [1.808, 2.898, 6.056], [3.081, 8.616, 6.916], [0.649, 7.945, 17.281], [1.666, 9.188, 22.365], [8.599, 5.319, 18.508], [5.166, 9.186, 22.361], [0.096, 5.024, 16.788], [1.746, 5.527, 15.716], [9.095, 5.632, 14.847], [3.417, 2.789, 21.927], [1.48, 10.499, 18.609], [2.57, 8.371, 14.763], [6.847, 0.762, 16.029], [6.391, 8.378, 15.199], [3.419, 4.258, 20.536], [6.918, 4.257, 20.545], [3.308, 10.374, 17.734], [1.675, 6.745, 22.309], [9.714, 10.281, 16.25], [-0.084, 4.261, 20.548], [6.915, 2.784, 21.932], [3.388, 8.533, 18.163], [5.204, 0.396, 18.551], [8.665, 6.744, 22.316], [3.506, 6.599, 18.189], [10.189, 9.609, 17.999], [7.108, 5.872, 16.417], [2.824, 7.422, 10.817], [8.669, 2.482, 17.072], [1.67, 3.937, 22.357], [6.92, 1.532, 20.345], [7.076, 6.809, 18.283], [3.424, 6.786, 20.351], [-0.092, 1.535, 20.35], [5.273, 5.802, 18.702], [5.169, 5.375, 20.833], [-0.086, 9.507, 20.551], [6.919, 6.785, 20.354], [5.298, 3.183, 14.631], [3.415, 9.506, 20.544], [8.664, 3.936, 22.365], [8.906, 1.33, 15.454], [4.589, 3.338, 16.501], [3.417, 8.037, 21.938], [-0.119, 6.483, 18.286], [-0.084, 8.04, 21.944], [8.666, 5.376, 20.841], [5.939, 8.228, 17.522], [5.167, 1.492, 22.297], [6.916, 8.037, 21.941], [3.415, 1.531, 20.345], [8.553, 0.188, 18.711], [6.918, 9.504, 20.547], [5.168, 6.742, 22.31], [7.562, 6.712, 14.515], [-0.086, 2.788, 21.935], [5.932, 10.295, 12.24], [5.167, 10.62, 20.828], [-0.082, 6.787, 20.359], [8.664, 9.188, 22.369], [1.664, 10.624, 20.834], [5.164, 3.934, 22.358], [8.631, 4.459, 16.456], [2.155, 10.104, 15.898], [3.323, 4.75, 16.891], [8.819, 7.935, 18.337], [1.664, 1.496, 22.302], [8.664, 10.624, 20.835], [6.946, 1.355, 18.199], [1.669, 5.377, 20.835], [1.53, 9.784, 13.462], [8.662, 1.493, 22.308], [3.136, 7.012, 16.122], [6.08, 3.09, 17.682], [2.137, 1.327, 14.6], [7.892, 3.23, 14.704], [5.926, 10.46, 14.3], [1.34, 6.915, 14.378], [3.374, 1.791, 16.464], [8.674, 9.411, 13.113], [3.952, 0.653, 13.903], [9.685, 9.515, 12.189], [8.111, 8.213, 13.3], [4.603, 9.532, 15.983], [5.621, 8.651, 16.315], [1.731, 5.796, 18.74]]}, "run_times": ["melt and quench of 2 cells with the learned potential PET-MAD, 64 runs (156 atoms): 2,902 to 4,770 s each on 4 vCPUs (AMD EPYC).", "r²SCAN relaxation, 127 runs (156 atoms): 248 to 3,036 s each on 16 vCPUs (AMD EPYC, Intel Xeon).", "HSE06 single point, 4 runs (156 atoms): 382 to 562 s each on 16 vCPUs (AMD EPYC)."]}